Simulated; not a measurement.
{"formula": "VO(PO4)", "space_group": "Pnma", "property": "band gap under pressure", "method": {"name": "r²SCAN, from cells of slightly less and more volume with the shape and atoms relaxed, at 0 K", "program": "dft", "known_error": "In our tests of r²SCAN on nine mostly stiff crystals without moments, the gap's dE/d ln V was on average 1.0 eV from the measured one and its dE/dP 7 meV per GPa, though a soft crystal's error per GPa can be many times that."}, "notes": ["The remaining notes are on the crystal's structure and ground state.", "In our tests on thirteen oxides of pentavalent V, the gap in r²SCAN was from 13% narrower than the measured one to 30% wider, and more often wider."], "caution": "Some of these results are doubtful; see the notes after them.", "values": {"gap_slope_with_pressure_meV_per_GPa": 6.5, "gap_slope_with_log_volume_eV": -0.26, "least_direct_gap_slope_with_log_volume_eV": -0.22, "hydrostatic_bulk_modulus_GPa": 40.5}, "structure": {"cell": {"a": 7.654, "b": 6.151, "c": 7.08}, "sites": [["V", "4c", 0.1735, 0.25, 0.232], ["P", "4c", 0.3803, 0.25, 0.618], ["O", "4c", 0.0485, 0.25, 0.9978], ["O", "4c", 0.2177, 0.25, 0.4875], ["O", "4c", 0.3658, 0.25, 0.1545], ["O", "8d", 0.1258, 0.5503, 0.246]], "relaxed_in": "r²SCAN", "starting_structure": "a measured one from the Crystallography Open Database"}, "ground_state": {"method": "r²SCAN", "program": "dft", "energy_above_hull_meV_per_atom": 0, "band_gap_eV": 2.03, "magnetic_order": "none"}, "notes_on_the_results": {"notes": ["With 2% less and more volume (steps of 0.02 in ln V), and the shape and atoms relaxed, the pressure changes by +0.88 and −0.74 GPa, which is a bulk modulus of 40.5 GPa. Each 1% of volume changes a by 0.49%, b by 0.03% and c by 0.48%.", "The r²SCAN gap changes by +5 meV when squeezed and by −6 meV when stretched, so dE/d ln V is −0.26 eV and dE/dP is 6.5 meV per GPa.", "The least direct gap changes by +5 meV when squeezed and by −4 meV when stretched, so its dE/d ln V is −0.22 eV and its dE/dP is 5.5 meV per GPa.", "A slope of under 1 eV in the volume is within the method's error, so even its sign is unsure."]}, "run_times": {"this_property": ["r²SCAN relaxation in a fixed cell, 8 runs (28 atoms, 120 k-points): from 15 s (2 steps) to 31 s (6 steps) on 16 vCPUs (AMD EPYC), summing to 2.7 min.", "r²SCAN single point with band energies, 3 runs (28 atoms, 36 k-points, bands at 49 k-points): 12 to 14 s each on 16 vCPUs (AMD EPYC), summing to 39 s.", "Together these used 54 vCPU-minutes."]}}